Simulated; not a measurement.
{"formula": "RbBiCr4O14", "space_group": "P2_1/c", "property": "point defect", "of": {"defect": "interstitial O"}, "method": {"name": "r²SCAN supercell at one k-point, searched from several starting structures in PBEsol, corrected for its size, and set against HSE06's band edges", "program": "VASP 6.6.1, with our DFT code for the band edges and the permittivity, and pydefect 0.10.1 for the correction"}, "notes": ["Charges from +2 to −2 were calculated, in a supercell of 160 atoms whose images lie 12.0 Å apart. There, at one mean-value k-point, away from Γ, VASP relaxed 19 defect structures with PBEsol, and then, with r²SCAN, the best at each charge that the defect held. A relaxation stops, often at its first step in the second functional, once it is predicted to gain under 4 meV more in the first or 8 meV in the second, and that gain is counted. One that runs out of steps may have up to 50 meV left. The size correction (after Kumagai and Oba) uses a static permittivity of 8 to 22 by axis.", "The band edges are HSE06's, by our DFT code, 3.4 eV apart. Aligned by the mean electrostatic potential, HSE06's valence-band top lies 0.57 eV below r²SCAN's, and its conduction-band bottom 0.41 eV above r²SCAN's, whose gap is 2.44 eV with the supercell's settings. These values leave out spin–orbit coupling, which narrows the ground state's gap by 0.06 eV. Unless it is said below, a deep level stays put while those edges move, so its depth changes by that edge's shift.", "Each charge's spin was chosen at a k-point that splits degenerate levels, and in PBEsol unless another came close there, so a higher one may be the true one. Only its likeliest places were calculated, so a lower one may have been missed. Only the nearest neighbours are listed, so longer bonds may be left out."], "caution": "Some of these results are doubtful; see the notes after them.", "values": {"stable_charges": null, "transition_levels": null, "formation_energy_with_fermi_level_at_valence_band_top_eV": null, "formation_energy_with_fermi_level_in_mid_gap_eV": null}, "structure": {"cell": {"a": 8.88, "b": 17.04, "c": 8.3, "beta": 91.71}, "sites": [["Rb", "4e", -0.0029, 0.1234, 0.2639], ["Bi", "4e", 0.4913, 0.1245, 0.2911], ["Cr", "4e", 0.2341, 0.0518, 0.6315], ["Cr", "4e", 0.2695, 0.7033, 0.8377], ["Cr", "4e", 0.2846, 0.1845, 0.9159], ["Cr", "4e", 0.2984, 0.5589, 0.5871], ["O", "4e", 0.0566, 0.0476, 0.6387], ["O", "4e", 0.1267, 0.7066, 0.9466], ["O", "4e", 0.126, 0.2217, 0.8736], ["O", "4e", 0.1637, 0.5176, 0.4907], ["O", "4e", 0.2243, 0.6444, 0.6706], ["O", "4e", 0.2794, 0.1, 0.4705], ["O", "4e", 0.3035, 0.5369, 0.1335], ["O", "4e", 0.2933, 0.1607, 0.1086], ["O", "4e", 0.308, 0.7071, 0.2755], ["O", "4e", 0.3096, 0.1007, 0.7994], ["O", "4e", 0.3663, 0.5016, 0.7269], ["O", "4e", 0.4099, 0.6643, 0.9348], ["O", "4e", 0.4172, 0.2449, 0.8711], ["O", "4e", 0.4299, 0.5839, 0.4642]], "relaxed_in": "r²SCAN", "starting_structure": "a measured one from the Crystallography Open Database"}, "ground_state": {"method": "r²SCAN", "program": "our DFT code", "energy_above_hull_meV_per_atom": 1, "magnetic_order": "none"}, "notes_on_the_results": {"notes": ["The defect's levels aren't settled, since at a charge of 0 a run didn't finish or didn't settle.", "The study goes on without counting those runs of the defect, so none of the numbers below is settled. As the Fermi level rises through the gap, the defect's charge goes from +2 to 0, then −2. (+2/0) lies 1.64 eV above the valence-band top and 1.79 eV below the conduction-band bottom. It takes more than one electron at once, but there the charge +1 lies 0.09 eV higher, so near that a negative U isn't shown. (0/−2) lies 2.30 eV above the valence-band top and 1.13 eV below the conduction-band bottom. It takes more than one electron at once (negative U), and there the charge −1 lies 0.48 eV higher with its hole self-trapped (and its self-interaction taken out).", "At a charge of −2, it has 1 Cr at 1.60 Å, and one O atom has moved 1.1 Å away from it. At a charge of 0, it has 1 O at 1.45 Å. At a charge of +2, with two unpaired electrons and 97% of the atoms' spin on two O, it has 1 O at 1.21 Å, and one Cr atom has moved 1.1 Å away from it.", "Formation energy, not settled: 1.21 eV with the Fermi level in mid-gap (−2.06 eV at the valence-band top and −1.04 eV at the conduction-band bottom), with a chemical potential, counted from the element at 0 K, of −0.01 eV for O, in equilibrium with solid Bi₂Cr₄O₁₅, solid RbCr₃O₈ from the Materials Project and solid RbBiCr₂O₈ from the Materials Project. By these energies the crystal can't form from O₂ at 1000 K and 1 bar (−1.10 eV for O), so the growth that needs the least of that gas is taken, whether or not it is the best. Where the energy is below zero, the defect would form until it had moved the Fermi level.", "At a charge of +1 the defect can capture a hole from the valence-band top, which frees 1.73 eV. Its luminescence isn't settled, since its levels aren't, so these numbers are only for information. The atoms then move, by 3.8 amu^½ Å in mass-weighted distance, and give 0.79 eV to phonons, so the emission peaks at 0.94 eV. Of that relaxation, 0.25 eV is the correction for the cell's size, mostly for the ions' polarisation beyond it. The motion and its forces are only those within the cell. By the forces that set off that motion, the phonons' mean energy is 78 meV, and so the Huang–Rhys factor is 10. That makes the band 0.59 eV wide at half its height in the cold, and 0.62 eV at 300 K. The two states' parabolas cross 0.28 eV up, which is the classical barrier to capture without light. Any error in HSE06's gap passes into these energies. This capture is at the level (+2/+1), 1.73 eV above the valence-band top and 1.70 eV below the conduction-band bottom. That isn't among the levels above, since the state at a charge of +1 misses being stable by 0.09 eV where it comes nearest. In that state, with three unpaired electrons and 86% of the atoms' spin on two O and one Cr, it has 1 O at 1.23 Å, and one Cr atom has moved 1.1 Å away from it.", "At a charge of 0 at least one starting structure didn't settle, or rearranged the whole cell, and is left out.", "The remaining notes are on the crystal's structure and ground state.", "Without spin–orbit coupling, a wide gap in r²SCAN of an oxide of Bi is typically within about 10% of the measured edge of absorption."], "on_the_method": {"known_error": "This sort of defect wasn't checked systematically, but donors' levels deeper than 0.1 eV were 0.4 eV from measured ones on average, and anion vacancies' 0.6 eV; formation energies were 0.5 eV off for Schottky and Frenkel pairs, nearly all in halides, and a like calculation of neutral oxygen vacancies was 0.8 eV off."}}, "run_times": {"this_property": ["Our DFT code, r²SCAN single point (80 atoms, 8 k-points): 13 s on 16 vCPUs (AMD EPYC).", "Our DFT code, HSE06 single point with band energies (80 atoms, 4 k-points, bands at 3 k-points): 6.7 min on 32 vCPUs (AMD EPYC).", "Our DFT code, r²SCAN single point with band energies (80 atoms, 16 k-points, bands at 4 k-points): 65 s on 16 vCPUs (Intel Xeon).", "Our DFT code, r²SCAN DFPT Γ-point phonons, permittivity and Born charges with their ground state (80 atoms, 18 k-points, further k-points of its own for the field's response): 21 min on 16 vCPUs (AMD EPYC).", "pydefect, finite-size charge corrections, 30 runs: 2 to 18 s each on 4 vCPUs, summing to 2.1 min.", "Its runs, timed or not, include those on the perfect crystal, and any on an element, but not those behind its hull of competing phases."]}}